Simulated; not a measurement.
{"formula": "SnBi", "space_group": "I-4m2", "property": "Bader charges", "method": {"name": "r²SCAN+rVV10, with Bader's analysis of the density", "program": "our DFT code", "known_error": "In our tests on over 100 crystals, our DFT code's and VASP's mean charges of an element differed by 0.01 e in the median, and by about 0.3 e at most, in perchlorates, where our DFT code's match a calculation with all the electrons."}, "notes": ["A Bader charge is not an oxidation state: in a salt it's usually smaller, and in an alloy it also counts how the atoms share the space.", "Our own script averages the atoms' charges, and gives any maximum of the density on a bond between two like atoms of a non-metal or metalloid to those atoms.", "Electrons between the atoms, as in an electride, count as an atom's unless the density has a maximum there.", "The values leave out spin–orbit coupling."], "caution": "The crystal's structure or ground state is in some doubt; see the notes after the results.", "values": {"mean_charges_e": {"Sn": 0.1, "Bi": -0.1}, "mean_basin_volumes_Å3": {"Sn": 28.6, "Bi": 32.1}}, "structure": {"cell": {"a": 6.11, "c": 3.251}, "sites": [["Sn", "2a", 0, 0, 0], ["Bi", "2c", 0, 0.5, 0.25]], "relaxed_in": "r²SCAN+rVV10", "starting_structure": "a calculated one from the Materials Project"}, "ground_state": {"method": "r²SCAN+rVV10", "program": "our DFT code", "energy_above_hull_meV_per_atom": 91, "magnetic_order": "none"}, "notes_on_the_results": {"notes": ["The remaining notes are on the crystal's structure and ground state.", "Another structure of this formula, one built by analogy in space group Fm-3m, lies 23 meV per atom below the crystal."]}, "run_times": {"this_property": ["Our DFT code, r²SCAN+rVV10 single point with Bader charges (2 atoms, 4,000 k-points): 18 s on 4 vCPUs (AMD EPYC)."]}}